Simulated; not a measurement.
{"formula": "Li2AgCuBr4", "space_group": "Pmn2_1", "property": "band gap", "method": {"name": "HSE06, without phonons or spin–orbit coupling, but for the values that name the coupling", "program": "dft", "known_error": "In our tests on 80 compounds of Cu or Ag, HSE06 missed the measured gap by 0.35 eV on average, and was usually too narrow."}, "notes": ["The remaining notes are on the crystal's structure and ground state.", "r²SCAN binds monovalent Cu in halides too weakly against divalent Cu and the metal, by 0.3 to 0.5 eV for each Cu atom in our tests against measurement. So it makes the real CuCl, CuBr and CuI unstable, and halides with less Cu too stable."], "structure": {"cell": {"a": 8.37, "b": 7.067, "c": 6.75}, "sites": [["Li", "4b", 0.2483, 0.1713, 0], ["Ag", "2a", 0, 0.3295, 0.4945], ["Cu", "2a", 0, 0.679, 0.994], ["Br", "2a", 0, 0.3467, 0.0968], ["Br", "2a", 0, 0.6877, 0.6341], ["Br", "4b", 0.2339, 0.8393, 0.1293]], "relaxed_in": "r²SCAN+rVV10", "starting_structure": "a calculated one from the Alexandria database"}, "values": {"band_gap_eV": 3.34, "gap_type": "direct", "valence_top_at": "Γ", "conduction_bottom_at": "Γ", "least_direct_gap_eV": 3.34, "band_gap_with_spin_orbit_eV": 3.32}, "ground_state": {"method": "r²SCAN+rVV10", "program": "dft", "energy_above_hull_meV_per_atom": 43, "band_gap_eV": 1.98, "magnetic_order": "none"}, "notes_on_the_results": {"notes": ["The gap with spin–orbit coupling is HSE06's, less the 0.02 eV that the coupling takes from the gap in r²SCAN on this structure."]}, "run_times": {"this_property": ["HSE06 single point with band energies (16 atoms, 36 k-points, bands at 6 k-points): 45 s on 16 vCPUs (Intel Xeon).", "r²SCAN single point, 2 runs (16 atoms): 26 s (36 k-points) and 37 s (96 k-points) on 4 vCPUs (Intel Xeon).", "r²SCAN single point with band energies (16 atoms, 36 k-points, bands at 72 k-points): 8 s on 16 vCPUs (AMD EPYC).", "r²SCAN single point with band energies (16 atoms, 36 k-points, bands at 5 k-points): 20 s on 4 vCPUs (Intel Xeon).", "r²SCAN+SOC single point with band energies (16 atoms, 36 k-points, with a search for the band edges over many further k-points): 1.9 min on 16 vCPUs (Intel Xeon).", "Together these used 50 vCPU-minutes.", "Of these, the runs added for a study of the band edges with spin–orbit coupling (methods run: r²SCAN, r²SCAN+SOC) used 38 vCPU-minutes.", "A calculation may also rest on runs that weren't added for it."]}}